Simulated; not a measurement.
{"formula": "ScAl3N4", "space_group": "Cm", "property": "surface energy and band edges", "of": {"face": "(0 0 1)", "terminations": ["Sc, with N at 1.21 Å beneath it as cut", "Al, with N at 0.52 Å beneath it as cut"]}, "method": {"name": "r²SCAN on a slab", "program": "dft"}, "notes": ["The cut breaks 10.8 Sc–N (2.06 to 2.08 Å) and 5.4 Al–N (1.97 Å) bonds per nm², for the two new faces together.", "The slab's two sides differ, so its energy and stress are their means, and any pair of numbers is in the order of the terminations.", "The slab is bare and stoichiometric. A learned potential (PET-OMat) chose its cut.", "The remaining notes are on the crystal's structure and ground state.", "The gap in r²SCAN is typically 20 to 30% too narrow, by our tests."], "caution": "Some of these results are doubtful; see the notes after them.", "structure": {"cell": {"a": 11.564, "b": 3.205, "c": 5.596, "beta": 118.94}, "sites": [["Sc", "2a", 0, 0, 0], ["Al", "2a", 0.2402, 0, 0.8994], ["Al", "2a", 0.4946, 0, 0.4882], ["Al", "2a", 0.7479, 0, 0.4151], ["N", "2a", 0.052, 0, 0.6956], ["N", "2a", 0.3007, 0, 0.2941], ["N", "2a", 0.5628, 0, 0.2479], ["N", "2a", 0.7946, 0, 0.7943]], "relaxed_in": "r²SCAN", "starting_structure": "an ordered model of a disordered alloy, made by putting other elements into a structure from the Materials Project or the Crystallography Open Database and relaxing it with the learned potential PET-OMat", "slab": {"atoms": 40, "thickness_A": 24.5, "surface_cell": {"a": 3.21, "b": 6.0, "gamma": 74.5}}}, "values": {"mean_surface_energy_J_per_m2": null, "ionisation_energy_eV": null, "electron_affinity_eV": null}, "ground_state": {"method": "r²SCAN", "program": "dft", "energy_above_hull_meV_per_atom": 157, "magnetic_order": "none"}, "notes_on_the_results": {"notes": ["As cut, the slab has an electric field inside, from a polar cut or from charge that passes between its sides, and it wasn't relaxed. Another termination of this face needn't have one. Such a field tilts a slab's levels, and makes its energy depend on its thickness. So its figures are unreliable, and none is given as a value."], "on_the_method": {"known_error": "None applies, since it gives no value."}}, "run_times": {"this_property": ["The learned potential PET-OMat, first guess at the structure, which DFT may not use (8 atoms): 8 s on 4 vCPUs (Intel Xeon).", "The learned potential PET-OMat, screening and relaxations of candidate slabs, 4 runs (at most 128 atoms): from 41 s (1 face) to 5.8 min (14 faces) on 16 vCPUs, summing to 8.4 min.", "r²SCAN relaxation in a fixed cell (56 atoms, 6 k-points, cell with vacuum, 5 steps): 73 s on 4 vCPUs (Intel Xeon 6975P-C).", "r²SCAN relaxation in a fixed cell, 6 runs (cell with vacuum): from 12 s (24 atoms, 15 k-points, 5 steps) to 1.9 min (40 atoms, 84 k-points, 6 steps) on 16 vCPUs (AMD EPYC), summing to 3.7 min.", "r²SCAN single point, 7 runs: from 8 s (8 atoms, 140 k-points) to 43 s (56 atoms, 8 k-points, cell with vacuum) on 4 vCPUs, summing to 1.7 min.", "r²SCAN single point, 19 runs: from 10 s (24 atoms, 28 k-points, cell with vacuum) to 2.2 min (40 atoms, 170 k-points, cell with vacuum) on 16 vCPUs (AMD EPYC), summing to 13 min.", "r²SCAN single point with band energies, 2 runs (cell with vacuum): 44 s (48 atoms, 16 k-points, bands at 29 k-points) and 75 s (88 atoms, 8 k-points, bands at 22 k-points) on 16 vCPUs (AMD EPYC).", "r²SCAN single point with band energies, 2 runs (8 atoms, bands at 1 k-point): 5 s (72 k-points) and 5 s (80 k-points) on 4 vCPUs (Intel Xeon).", "HSE06 single point with band energies (8 atoms, 72 k-points, bands at 6 k-points): 11 s on 16 vCPUs (AMD EPYC).", "HSE06 single point, 3 runs (cell with vacuum): from 1.9 min (32 atoms, 6 k-points) to 8.4 min (56 atoms, 6 k-points) on 16 vCPUs (AMD EPYC), summing to 16 min.", "Together these used 12 vCPU-hours.", "These runs were for 6 cuts of its faces together."]}}